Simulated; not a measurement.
{"formula": "U4Re7Si6", "space_group": "Im-3m", "property": "orbital make-up of the electronic states", "method": {"name": "r²SCAN, with Löwdin's projections of the states", "program": "our DFT code", "known_error": "In our tests on 61 crystals, our DFT code and VASP agreed within 0.05 eV on a centre and 1 point on a share nine times in ten, but another choice of orbitals often changes a share by 10 to 60% of itself, and typically moves a centre by 0.1 eV, or by 0.3 for an early metal's d and 0.7 for a metal's p."}, "notes": ["Our DFT code projects the states on free atoms' orbitals, made orthogonal by Löwdin's method, and our own script averages over energy, so counts and shares are approximate.", "A shell's centre is the mean energy of the middle 80% of its filled states, over all its element's atoms, and its marks are the means around their 10% and 90% points. Its count includes its share of the bonds, so a formally empty shell has one too.", "Energies are from the Fermi level, and states are counted down to −12 eV, or −17 for U 6d and Si 3p. A shell may have gaps between its marks, so its centre is a mean and needn't be a level. Weight in a distant band can pull a mark far out, and the centre too.", "In reality the 5f states of U are much changed by spin–orbit coupling and by correlation, which are left out, so their figures are only a rough guide.", "Densities of states are of both spins, and are converged to about 5%, except beside narrow peaks and in dips. Those at the Fermi level are averaged over about 0.1 eV, so beside a steep edge they take in its tail.", "The rest of the states lies in shells that aren't named, such as most elements' outer s, or in no orbital, as between the atoms. Most metals' empty p shells aren't projected on, so their neighbours' counts and shares take in part of that weight.", "The d shell of U is wide enough to take in part of the neighbours' states, so its weight in the filled states and at the Fermi level can be too high.", "These states are calculated without spin–orbit coupling, which would split Re 5d.", "The remaining notes are on the crystal's structure and ground state.", "A partly filled 5f shell has several states in r²SCAN, and a calculation can end in one that is up to 0.1 eV per atom above the lowest, with another gap and another ranking of the magnetic orders. In our tests, r²SCAN's volumes for metals with moments on uranium ran from 4% too small to 7% too large.", "DFT can miss strong correlation in the 5f bands of uranium, so the real states at the Fermi level may be quite different.", "r²SCAN can give a metal moments that are too large, or that the real one lacks, and can choose the wrong order."], "caution": "The crystal's structure or ground state is in some doubt; see the notes after the results.", "structure": {"cell": {"a": 8.224}, "sites": [["U", "8c", 0.25, 0.25, 0.25], ["Re", "2a", 0, 0, 0], ["Re", "12d", 0.25, 0, 0.5], ["Si", "12e", 0.3115, 0, 0]], "relaxed_in": "r²SCAN", "starting_structure": "a measured one from the Crystallography Open Database"}, "values": {"filled_shells": {"U 6d": {"electrons_per_atom": 3.2, "centre_eV": -3.5, "lower_mark_eV": -7.8, "upper_mark_eV": -0.9}, "U 5f": {"electrons_per_atom": 2.9, "centre_eV": -1.11, "lower_mark_eV": -3.1, "upper_mark_eV": -0.1}, "Re 5d": {"electrons_per_atom": 5.9, "centre_eV": -2.53, "lower_mark_eV": -5.5, "upper_mark_eV": -0.7}, "Si 3p": {"electrons_per_atom": 2.6, "centre_eV": -3.45, "lower_mark_eV": -6.0, "upper_mark_eV": -1.0}}, "states_at_the_fermi_level_per_eV_per_atom": 0.51, "mean_states_per_eV_per_atom_in_ranges_from_the_fermi_level": {"−1.5 to 0 eV": 1.08, "−0.3 to 0 eV": 0.75, "0 to 0.3 eV": 0.35, "0 to 1.5 eV": 1.27}, "shares_at_the_fermi_level_percent": {"U 5f": 60, "Re 5d": 15, "U 6d": 11, "Si 3p": 8, "the rest": 6}, "states_at_the_fermi_level_per_eV_per_atom_of_its_element": {"U 6d": 0.24, "U 5f": 1.31, "Re 5d": 0.19, "Si 3p": 0.11}}, "ground_state": {"method": "r²SCAN", "program": "our DFT code", "energy_above_hull_meV_per_atom": 0, "magnetic_order": "ferromagnetic"}, "notes_on_the_results": {"notes": ["Within 1.5 eV of the Fermi level the density of states, per eV and atom and averaged over about 0.1 eV, is highest (2.04) at +1.10 eV. Within 1.5 eV of the Fermi level it is lowest (0.34) at +0.15 eV.", "The remaining notes are on the crystal's structure and ground state.", "The ground state's moments on uranium are the spins alone, without the orbital moments that spin–orbit coupling brings. The real moments on uranium, and their order, may be quite different, and in many such metals they vanish.", "Spin–orbit coupling takes the ground state's density of states at the Fermi level from 0.51 to 0.61 per eV per atom.", "Spin–orbit coupling takes the ground state's largest spin moment from 0.75 to 0.51 μB."]}, "run_times": {"this_property": ["Our DFT code, r²SCAN single point with density of states (17 atoms, 6×6×6 k-mesh, 12×12×12 k-mesh for the density of states, spin-polarised): 52 s on 16 vCPUs (AMD EPYC)."]}}